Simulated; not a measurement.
{"formula": "LiVF4", "space_group": "P2/c", "property": "band gap", "method": {"name": "HSE06, without phonons or spin–orbit coupling", "program": "dft", "known_error": "In our tests on 44 magnetic insulators of 3d metals, HSE06 missed the measured gap, mostly an edge of absorption, by 0.7 eV on average, and was usually too wide."}, "notes": ["The least direct gap is taken within one spin.", "HSE06's band edges were sought on its k-mesh, at points where the ground state's bands lie at or near their edges, and where its own levels pointed to a narrower gap. So a place that symmetry doesn't fix is usually taken from those bands, and is only rough.", "Excitations within a partly filled d shell can absorb light far below this gap.", "Coordinates of k are in the reciprocal axes of the conventional cell.", "The remaining notes are on the crystal's structure and ground state.", "r²SCAN+U can choose the wrong magnetic order, or give one to a crystal that really has none."], "caution": "The crystal's structure or ground state is in some doubt; see the notes after the results.", "structure": {"cell": {"a": 4.549, "b": 5.512, "c": 5.119, "beta": 91.97}, "sites": [["Li", "2e", 0, 0.1343, 0.25], ["V", "2f", 0.5, 0.6561, 0.25], ["F", "4g", 0.237, 0.1267, 0.5884], ["F", "4g", 0.2787, 0.3843, 0.0833]], "relaxed_in": "r²SCAN+U (U = 1 eV on V)", "starting_structure": "a calculated one from the Materials Project"}, "values": {"band_gap_eV": 3.59, "gap_type": "indirect, but nearly direct", "valence_top_at": "near k = (0.46, 0.43, 0.24)", "conduction_bottom_at": "Γ", "least_direct_gap_eV": 3.61, "least_direct_gap_at": "Γ", "sizes_of_the_largest_moments_within_atomic_spheres_μB": {"V": 1.5}}, "ground_state": {"method": "r²SCAN+U", "program": "dft", "energy_above_hull_meV_per_atom": 9, "band_gap_eV": 1.85, "magnetic_order": "ferromagnetic", "kind_of_order_is_decided_in_this_method": false}, "notes_on_the_results": {"notes": ["Both edges belong to the majority spin.", "The remaining notes are on the crystal's structure and ground state.", "The crystal lies 9 meV per atom above another structure of this formula, one from the Materials Project in space group P2_1/c.", "The magnetic order is undecided, since the lowest states are too close to rank with confidence.", "The gap depends on the order: in r²SCAN+U and on the same k-points, another state, with opposed spins and no net moment, has a gap that is 0.05 eV wider."]}, "run_times": {"this_property": ["HSE06 single point with band energies (12 atoms, 54 k-points, bands at 9 k-points, spin-polarised): 27 s on 16 vCPUs (Intel Xeon)."]}}